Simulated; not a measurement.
{"formula": "MoNiIr2", "space_group": "Pmmn", "property": "Mössbauer parameters", "of": {"nucleus": "193Ir"}, "method": {"name": "r²SCAN", "program": "dft", "known_error": "These runs use's own PAW data, which differ from the ground state's."}, "notes": ["Spin–orbit coupling is left out, which can move the gradients at and beside Ir. In our tests it moved some heavy elements' by next to nothing, and Bi's in Bi₂Se₃ by over half."], "structure": {"origin_choice": 2, "cell": {"a": 4.278, "b": 5.43, "c": 4.678}, "sites": [["Mo", "2a", 0.25, 0.25, 0.1613], ["Ni", "2b", 0.25, 0.75, 0.1643], ["Ir", "4e", 0.25, 0.0048, 0.6777]], "relaxed_in": "r²SCAN", "starting_structure": "a calculated one from the Alexandria database"}, "values": {"sites": {"Ir": {"isomer_shift_mm_per_s": 0.91, "quadrupole_splitting_mm_per_s": -1.38, "Vzz_1e21_V_per_m2": -8.51, "asymmetry": 0.56, "Vzz_axis": "at 75° to its shortest bond (to Ni)"}}}, "ground_state": {"method": "r²SCAN", "program": "dft", "energy_above_hull_meV_per_atom": 0, "magnetic_order": "none"}, "notes_on_the_results": {"notes": ["The parameters are for atoms at rest. Velocities are for the γ ray of 73 keV. The splitting has the sign of eQVzz, for the ground level's tabulated quadrupole moment Q of +751 mb (Stone, IAEA, INDC(NDS)-0833, 2021).", "By Löwdin's projections in the DFT code, Ir's d orbitals hold 7.90 electrons, and dxy + dx²−y² − (dxz + dyz)/2 − dz² is −0.05, with z along the axis of Vzz. These counts move charge from anions to cations, so they compare only between sites with like neighbours, and to about 0.03 electron. A positive imbalance makes Vzz more positive, but uneven p orbitals, which aren't counted, often outweigh it.", "The isomer shift is against Ir metal, from the density at the nucleus by a straight line that is fitted to the measured shifts of 7 sites. So few sites make the known error itself unsure, and five of them are complex ions, which we calculated in salts of our own choice."]}, "run_times": {"this_property": ["r²SCAN single point with electric field gradients (8 atoms, 3,640 k-points): 2.5 min on 4 vCPUs (Intel Xeon).", "r²SCAN single point with electric field gradients on a coarser k-mesh as a check (8 atoms, 1,760 k-points): 86 s on 4 vCPUs (Intel Xeon).", "r²SCAN single point (8 atoms, 864 k-points): 31 s on 4 vCPUs (AMD EPYC).", "Together these used 18 vCPU-minutes."]}}